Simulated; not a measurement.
{"property": "core-level binding energies and their shifts (XPS)", "surface": "bare α-Al₂O₃(0001)", "species": "Hf(NEtMe)4 (tetrakis(ethylmethylamido)hafnium), adsorbed whole. 3 of its N are each bonded to 1 Al of the surface; its Hf is bonded to 3 O of the surface.", "structure_from": "r²SCAN+rVV10 in our DFT code relaxed it, after a search with a learned potential. It's the lowest structure found in which the adsorbate stays whole, and its reactions, which may lead lower, weren't searched for. In that functional it lies at -6.03 eV from the clean slab and the free adsorbate.", "series": ["Core levels after adsorption of compounds of Hf on bare α-Al₂O₃(0001), changing the ligands", "Core levels after adsorption of Hf(NEtMe)4 on bare oxides, changing the oxide", "Core levels after adsorption of Hf(NEtMe)4 on α-Al₂O₃(0001), changing how the surface is ended"], "slab": "The slab was cut from the bulk crystal, with 4 Al–O₃–Al layers, of which the lowest is held. Its back is bare and relaxed. Here its cell has 56 Al, 84 O, Hf, 12 C, 4 N and 32 H in all, on 1.37 nm², which makes 0.73 of the added species per nm².", "definition": "A binding energy is the energy that takes one electron out of that atom's core shell, with the other electrons relaxed and the nuclei held, as in the main line of an X-ray photoelectron spectrum (XPS). It counts from the clean face's vacuum level, with the substrate's own lines held where they are on the clean face, as spectra are aligned in practice. A measured spectrum counts from the sample's Fermi level, and so lies several eV lower, so it's the distances between the lines here, the substrate's included, that compare with one. A shift is this line less the other, so that a positive one is a higher binding energy. Its initial-state part is the change in the depth of the shell's Kohn–Sham level without a hole, and its final-state part is the rest, which is negative where the hole is better screened. Satellites, multiplets and vibrations are left out.", "method": "Plane-wave PAW DFT in VASP 6.6.1, in r²SCAN, HSE06 and PBEsol, all on that one structure, with a cutoff of 450 eV, real-space projectors, Gaussian smearing of 0.05 eV, the Γ point, and the Coulomb kernel cut off across the vacuum. The PAW files are Al_GW, O, Hf_sv_GW, C, N_GW and H. Each energy is the difference of two self-consistent total energies, with and without the hole (ΔSCF). The hole is spherical and has no spin, and the rest of the core is frozen. The runs have no spin. The electron leaves the slab. Our own classical correction turns the thin slab, with a hole in every cell, into a thick solid with one hole. It treats the hole as a charge in a layered dielectric (after Komsa and Pasquarello, Phys. Rev. Lett. 110, 095505, 2013), whose permittivity is the slab's own answer to a field in r²SCAN. With a hole the bands' fillings are held, with few or no empty bands, so VASP's warnings of too few bands and of their order are expected. The energy is minimised until a step gains under 3 meV, or for at most 16 steps (twice, if those still gain over 30), in PBEsol from the ground state's orbitals, and then in each other functional from the last one's. That aims at the state which grows out of the ground state, though where the hole pulls an empty level down, electrons can drift into it. Charges are Bader's, from critic2, and count the hole's own. They're only a rough guide to a shift, since a hole makes its atom's basin swell, and the border between two atoms of one element moves easily. So a species' gain of Bader electrons overstates what the hole draws from the slab, most of all where its atom is bonded to the surface. A bond here is a distance within about 0.4 Å of the sum of two covalent radii.", "scale": "The calculation gives only differences, so each functional is made to match one measured line of each element, which no shift depends on: Hf 4f7/2 at 14.2 eV from the Fermi level in hafnium (as given by the X-Ray Data Booklet), with HSE06 made to match r²SCAN on HfCl4 gas instead; N 1s at 405.52 eV in NH3 gas (as given by Jana and Herbert, 2023); C 1s at 290.84 eV in CH4 gas (as given by Wang and Chong, 2025); O 1s at 539.9 eV in H2O gas (as given by Ozaki et al., 2016); Al 2p3/2 at 72.7 eV from the Fermi level in aluminium (as given by Preobrajenski et al., 2021), with HSE06 made to match r²SCAN on AlCl3 gas instead. ", "known_errors": "Our lab check was on OH, water and small molecules on oxides, half of them on TiO₂. r²SCAN missed 14 measured shifts between two lines of one element in one sample by 0.30 eV on average, or 11% of their mean size (HSE06 by 0.31 eV and PBEsol by 0.29 eV), and by 1.1 at most, and had the right sign in 14 of the 14 of 0.2 eV or more. It missed 4 distances between lines of unlike elements by 0.34 eV on average, or 0.16% (HSE06 by 0.26 eV and PBEsol by 0.53 eV), and by 0.5 at most. That met our own marks. It had no case like this one, with such a species on this sort of substrate, so these values' errors may be larger. A transition metal's own line in a compound is less sure: r²SCAN missed 6 measured shifts of Ti, Cr, Fe and Co between gases by 0.45 eV on average, or 18% (HSE06 by 0.30 eV). The scale of Hf and Al is set in a metallic crystal, and carries over to other materials less well. On such scales r²SCAN's binding energies of gases were off from measurements by -0.1 to +0.1 eV for Sn, -1.2 to -0.3 eV for Ti, -1.1 to -0.3 eV for Cr, +0.3 to +0.4 eV for Fe and +0.2 to +0.9 eV for Co (at most 0.3%), and no other element was tested. A distance between such a line and another element's has that error too, and shifts between like compounds should be surer. On the molecules by which we chose the PAW files, r²SCAN's shifts differed on average from those of all-electron PySCF, whose whole core relaxes, by 0.04 eV for Hf (2%; 3 molecules; 0.25 eV in the final-state part alone), 0.04 eV for N (1%; 8 molecules; 0.02 eV in the final-state part alone), 0.05 eV for C (1%; 10 molecules; 0.03 eV in the final-state part alone), 0.03 eV for O (2%; 8 molecules; 0.05 eV in the final-state part alone) and 0.15 eV for Al (6%; 6 molecules; 0.09 eV in the final-state part alone). In tests on a few insulators and semiconductors, a line moved by 0.03 eV on average and 0.16 at most with the holes twice as far apart, at the same coverage (21 holes, in PBEsol); by 0.03 eV on average and 0.10 at most with a thicker slab (9 holes, in PBEsol); by 0.01 eV on average and 0.08 at most with a finer k-mesh (15 holes, in PBEsol); by 0.03 eV on average and 0.13 at most with a cutoff of 600 eV and exact projectors (9 holes, in r²SCAN). Between our thin slabs of one compound, the distance of the substrate's own lines from each other varies by up to about 0.4 eV (0.7 in SrTiO₃). No shift of a surface species from a free molecule was checked against measurements, and such a one also has the error of the face's vacuum level. The lines are for this coverage, and include the field of the species in the other cells. In three PBEsol tests outside metals, a quarter of the coverage moved a line by 0.14 to 0.37 eV, or 14 to 27% of the species' change to the vacuum level. A line also depends on its structure: bonds 0.02 Å shorter moved one molecule's Hf 4f by 0.22 eV.", "substrate": {"about": "Its own lines are of a hole on one atom near the clean slab's middle, which is only 3 Å under its outermost atoms, moved by their initial-state shifts to the mean of that element's atoms there.", "binding_energy_eV": {"Al 2p3/2": {"r²SCAN": 78.69, "HSE06": 78.57, "PBEsol": 78.47}, "O 1s": {"r²SCAN": 535.34, "HSE06": 535.24, "PBEsol": 535.46}}, "electronic_permittivity_in_the_slab's_middle_in_r²SCAN": 3.2, "change_of_the_vacuum_level_from_the_clean_face's_in_r²SCAN_eV": -0.62}, "lines": [{"line": "Hf 4f7/2", "atom": "Hf1", "which_is": "Hf in Hf(NEtMe)4, bonded to 4 N, and to 3 O of the surface", "atoms_like_it_with_itself": 1, "bond_lengths_ang": {"N": [2.11, 2.3, 2.34, 2.36], "surface O": [2.38, 2.38, 2.38]}, "height_over_the_clean_face's_outermost_heavy_atom_ang": 1.8, "binding_energy_eV": {"r²SCAN": 21.94, "HSE06": 22.0, "PBEsol": 21.58}, "shifts": [{"from": "free Hf(NEtMe)4's Hf bonded to 4 N", "eV": {"r²SCAN": 1.81, "HSE06": 1.87, "PBEsol": 1.72}, "initial-state_part_in_r²SCAN_eV": 2.74, "final-state_part_in_r²SCAN_eV": -0.93}], "in_r²SCAN": {"bader_charge_without_and_with_the_hole_e": [2.51, 2.47], "species'_gain_of_bader_electrons_with_the_hole": 0.29, "correction_for_the_hole's_images_already_included_eV": 2.57}}, {"line": "N 1s", "atom": "N2", "which_is": "N in Hf(NEtMe)4, bonded to 2 C and Hf, and to Al of the surface", "atoms_like_it_with_itself": 3, "bond_lengths_ang": {"C": [1.48, 1.51], "Hf": [2.3], "surface Al": [1.89]}, "height_over_the_clean_face's_outermost_heavy_atom_ang": 2.2, "binding_energy_eV": {"r²SCAN": 403.44, "HSE06": 403.54, "PBEsol": 403.62}, "shifts": [{"from": "free Hf(NEtMe)4's N bonded to 2 C and Hf", "eV": {"r²SCAN": 0.68, "HSE06": 0.71, "PBEsol": 0.67}, "initial-state_part_in_r²SCAN_eV": 1.35, "final-state_part_in_r²SCAN_eV": -0.67}], "in_r²SCAN": {"bader_charge_without_and_with_the_hole_e": [-1.41, -1.27], "species'_gain_of_bader_electrons_with_the_hole": 0.16, "range_of_the_like_atoms'_initial-state_shifts_from_this_one_eV": [-0.02, 0.09], "correction_for_the_hole's_images_already_included_eV": 2.56}}, {"line": "C 1s", "atom": "C3", "which_is": "C in Hf(NEtMe)4, bonded to 3 H and N", "atoms_like_it_with_itself": 4, "bond_lengths_ang": {"H": [1.09, 1.09, 1.09], "N": [1.48]}, "height_over_the_clean_face's_outermost_heavy_atom_ang": 2.8, "binding_energy_eV": {"r²SCAN": 290.35, "HSE06": 290.38, "PBEsol": 290.33}, "shifts": [{"from": "free Hf(NEtMe)4's C bonded to 3 H and N (the mean of 4 such atoms, at 290.79 eV in r²SCAN, which lie from 290.73 to 290.92)", "eV": {"r²SCAN": -0.44, "HSE06": -0.43, "PBEsol": -0.44}, "initial-state_part_in_r²SCAN_eV": 0.37, "final-state_part_in_r²SCAN_eV": -0.81}], "in_r²SCAN": {"bader_charge_without_and_with_the_hole_e": [0.28, -0.78], "species'_gain_of_bader_electrons_with_the_hole": 0.12, "range_of_the_like_atoms'_initial-state_shifts_from_this_one_eV": [0.0, 0.21], "correction_for_the_hole's_images_already_included_eV": 2.59}}, {"line": "N 1s", "atom": "N4", "which_is": "N in Hf(NEtMe)4, bonded to 2 C and Hf", "atoms_like_it_with_itself": 1, "bond_lengths_ang": {"C": [1.45, 1.46], "Hf": [2.11]}, "height_over_the_clean_face's_outermost_heavy_atom_ang": 4.0, "binding_energy_eV": {"r²SCAN": 402.52, "HSE06": 402.54, "PBEsol": 402.75}, "shifts": [{"from": "free Hf(NEtMe)4's N bonded to 2 C and Hf", "eV": {"r²SCAN": -0.19, "HSE06": -0.23, "PBEsol": -0.15}, "initial-state_part_in_r²SCAN_eV": 0.63, "final-state_part_in_r²SCAN_eV": -0.82}], "in_r²SCAN": {"bader_charge_without_and_with_the_hole_e": [-1.25, -1.19], "species'_gain_of_bader_electrons_with_the_hole": 0.18, "correction_for_the_hole's_images_already_included_eV": 2.7}}, {"line": "C 1s", "atom": "C5", "which_is": "C in Hf(NEtMe)4, bonded to 2 H, N and C", "atoms_like_it_with_itself": 4, "bond_lengths_ang": {"H": [1.09, 1.1], "N": [1.49], "C": [1.53]}, "height_over_the_clean_face's_outermost_heavy_atom_ang": 2.9, "binding_energy_eV": {"r²SCAN": 290.52, "HSE06": 290.56, "PBEsol": 290.52}, "shifts": [{"from": "free Hf(NEtMe)4's C bonded to 2 H, N and C", "eV": {"r²SCAN": -0.3, "HSE06": -0.3, "PBEsol": -0.31}, "initial-state_part_in_r²SCAN_eV": 0.64, "final-state_part_in_r²SCAN_eV": -0.94}], "in_r²SCAN": {"bader_charge_without_and_with_the_hole_e": [0.28, -0.78], "species'_gain_of_bader_electrons_with_the_hole": 0.12, "range_of_the_like_atoms'_initial-state_shifts_from_this_one_eV": [-0.11, 0.05], "correction_for_the_hole's_images_already_included_eV": 2.6}}, {"line": "C 1s", "atom": "C6", "which_is": "C in Hf(NEtMe)4, bonded to 3 H and C", "atoms_like_it_with_itself": 4, "bond_lengths_ang": {"H": [1.09, 1.09, 1.09], "C": [1.53]}, "height_over_the_clean_face's_outermost_heavy_atom_ang": 2.9, "binding_energy_eV": {"r²SCAN": 289.58, "HSE06": 289.6, "PBEsol": 289.59}, "shifts": [{"from": "free Hf(NEtMe)4's C bonded to 3 H and C", "eV": {"r²SCAN": -0.52, "HSE06": -0.52, "PBEsol": -0.52}, "initial-state_part_in_r²SCAN_eV": 0.32, "final-state_part_in_r²SCAN_eV": -0.84}], "in_r²SCAN": {"bader_charge_without_and_with_the_hole_e": [0.0, -1.11], "species'_gain_of_bader_electrons_with_the_hole": 0.1, "range_of_the_like_atoms'_initial-state_shifts_from_this_one_eV": [-0.03, 0.32], "correction_for_the_hole's_images_already_included_eV": 2.6}}, {"line": "O 1s", "atom": "O7", "which_is": "surface O bonded to 3 Al, and to Hf of the species", "atoms_like_it_with_itself": 3, "bond_lengths_ang": {"Al": [1.78, 1.85, 1.97], "species Hf": [2.38]}, "height_over_the_clean_face's_outermost_heavy_atom_ang": 0.0, "binding_energy_eV": {"r²SCAN": 535.7, "HSE06": 535.65, "PBEsol": 535.8}, "shifts": [{"from": "the substrate's own line", "eV": {"r²SCAN": 0.36, "HSE06": 0.41, "PBEsol": 0.34}, "initial-state_part_in_r²SCAN_eV": 0.44, "final-state_part_in_r²SCAN_eV": -0.08}], "in_r²SCAN": {"bader_charge_without_and_with_the_hole_e": [-1.62, -0.94], "range_of_the_like_atoms'_initial-state_shifts_from_this_one_eV": [-0.03, 0.05], "correction_for_the_hole's_images_already_included_eV": 2.4}}, {"line": "Al 2p3/2", "atom": "Al8", "which_is": "surface Al bonded to 3 O, and to N of the species", "atoms_like_it_with_itself": 3, "bond_lengths_ang": {"O": [1.71, 1.72, 1.79], "species N": [1.89]}, "height_over_the_clean_face's_outermost_heavy_atom_ang": 0.3, "binding_energy_eV": {"r²SCAN": 77.99, "HSE06": 77.93, "PBEsol": 77.88}, "shifts": [{"from": "the substrate's own line", "eV": {"r²SCAN": -0.7, "HSE06": -0.64, "PBEsol": -0.59}, "initial-state_part_in_r²SCAN_eV": -0.8, "final-state_part_in_r²SCAN_eV": 0.1}], "in_r²SCAN": {"bader_charge_without_and_with_the_hole_e": [2.46, 2.92], "range_of_the_like_atoms'_initial-state_shifts_from_this_one_eV": [-0.02, 0.06], "correction_for_the_hole's_images_already_included_eV": 2.41}}], "agreement_of_the_functionals": {"shifts_whose_sign_they_agree_on": 8, "shifts_whose_sign_they_disagree_on": 0, "their_mean_span": "0.06 eV, or 9% of the shifts' mean size"}, "clean_face's_top_atoms'_binding_energies_in_r²SCAN_eV": ["Al bonded to 3 O, 0.0 Å deep: 79.04", "O bonded to 3 Al, 0.1 Å deep: 535.48", "Al bonded to 6 O, 1.0 Å deep: 78.19", "Al bonded to 6 O, 1.3 Å deep: 78.65"], "structure": {"about": "In Å, with z along the outward normal. The atoms with lines are numbered, and the rest of the species and the slab's nearest atoms follow.", "cell_ang": [[12.576, 0.0, 0.0], [-6.288, 10.891, 0.0], [0.0, 0.0, 24.0]], "atoms": ["Hf1 0.00 0.00 0.00", "N2 -0.64 -2.18 0.30", "C3 0.30 -3.11 0.97", "N4 0.00 -0.14 2.11", "C5 2.83 -0.66 1.02", "C6 4.35 -0.74 1.10", "O7 1.34 -0.55 -1.89", "Al8 -0.87 -2.61 -1.52", "N 2.27 0.54 0.33", "C 2.86 1.78 0.89", "H 4.80 -0.73 0.10", "H 4.77 0.08 1.69", "H 4.63 -1.68 1.59", "H 2.41 -0.71 2.03", "H 2.47 -1.54 0.48", "H 2.27 2.65 0.59", "H 2.91 1.75 1.98", "H 3.87 1.95 0.51", "C -2.60 -3.52 1.27", "C -2.08 -2.18 0.78", "H -2.15 -3.83 2.22", "H -2.42 -4.31 0.53", "H -3.68 -3.44 1.41", "H -2.69 -1.89 -0.08", "H -2.24 -1.42 1.55", "H 0.75 -2.70 1.87", "H 1.09 -3.35 0.26", "H -0.19 -4.05 1.22", "C 0.54 -1.43 4.23", "C -0.48 -1.03 3.16", "C 0.50 1.05 2.77", "H 0.84 -0.60 4.87", "H 1.44 -1.85 3.78", "H 0.10 -2.19 4.88", "H -0.88 -1.94 2.74", "H -1.33 -0.54 3.68", "H 0.80 1.82 2.07", "H 1.38 0.84 3.40", "H -0.26 1.50 3.44", "C -3.85 0.91 0.85", "C -2.60 1.62 1.35", "N -1.50 1.76 0.36", "C -0.75 3.01 0.71", "H -4.53 0.77 1.69", "H -3.63 -0.06 0.42", "H -4.36 1.49 0.08", "H -2.21 1.11 2.24", "H -2.89 2.63 1.67", "H -1.29 3.89 0.34", "H 0.22 3.03 0.21", "H -0.62 3.10 1.78", "O 0.65 -3.17 -2.07", "O -2.16 -3.63 -2.01", "Al 2.70 0.53 -1.50", "O -1.14 -0.88 -1.89", "Al 1.78 -2.06 -2.86", "Al -1.84 2.07 -1.48", "Al 0.00 0.00 -3.23", "O -3.80 -1.60 -1.98", "O 4.23 -0.06 -2.03", "O -0.21 1.44 -1.89", "O 0.51 4.09 -1.98", "O -2.06 3.69 -2.01", "O -3.07 1.03 -2.06", "O -4.71 3.04 -1.98", "O -5.67 0.63 -2.00", "O 0.40 -1.58 -4.14", "O 2.42 2.13 -2.05", "O 5.88 -2.10 -1.98", "O 3.29 -2.48 -1.97", "O 2.88 -1.10 -4.12", "O 4.98 2.56 -1.98", "O 1.17 1.14 -4.14", "Al -1.78 -5.17 -2.85", "O -0.27 -5.59 -1.98"]}, "run_times": ["the ground state of a slab in VASP, in PBEsol and then r²SCAN and then HSE06, with its answer to a field (189 atoms): 2,490 s on 16 vCPUs (AMD EPYC).", "a core hole of a slab in VASP, in PBEsol and then r²SCAN and then HSE06, 8 runs (189 atoms): 1,677 to 2,230 s each on 16 vCPUs (AMD EPYC, Intel Xeon)."]}